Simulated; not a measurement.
{"formula": "Pb2GdSbO6", "space_group": "C2/m", "property": "Mössbauer parameters", "of": {"nucleus": "121Sb"}, "method": {"name": "r²SCAN", "program": "dft", "known_error": "In our tests its isomer shifts missed 16 measured ones by 0.5 mm/s on average, and its quadrupole couplings missed 83 measured ones of various elements, three of them Sb's, by 10% in the median."}, "notes": ["The parameters are for atoms at rest. Velocities are for the γ ray of 37.13 keV. The coupling is eQVzz, for the ground level's tabulated quadrupole moment Q of −543 mb (Stone, IAEA, INDC(NDS)-0833, 2021).", "The hyperfine field rests on the calculated magnetic order, leaves out its orbital and dipolar parts, and isn't given as a value. At Sb in Pd₂MnSb it was 15% too large (Phys. Rev. C 13, OSTI 7362589).", "The isomer shift is against InSb, from the density at the nucleus by a straight line that is fitted to the measured shifts of 16 sites. In our tests that line put InSb itself at +0.47 mm/s, and not at zero. How well it ranks similar crystals hasn't been tested.", "Spin–orbit coupling is left out, which can move the gradients at and beside Pb, Gd and Sb. In our tests it moved some heavy elements' by next to nothing, and Bi's in Bi₂Se₃ by over half.", "The gradients are those of the magnetic state, whose order, uneven filling of the orbitals or slight distortion can give a site a gradient or an asymmetry that the structure's symmetry forbids.", "The remaining notes are on the crystal's structure and ground state.", "The gap in r²SCAN is typically 20 to 30% too narrow, by our tests.", "With spin–orbit coupling a gap in r²SCAN is usually too narrow, so it needn't be nearer the real one than the gap without.", "r²SCAN can choose the wrong magnetic order, or give one to a crystal that really has none."], "caution": "The crystal's structure or ground state is in some doubt; see the notes after the results.", "values": {"sites": {"Sb": {"isomer_shift_mm_per_s": 8.18, "quadrupole_coupling_mm_per_s": 2.53, "Vzz_1e21_V_per_m2": -5.77, "asymmetry": 0.16, "Vzz_axis": "towards a neighbouring O", "contact_hyperfine_field_T": null}}}, "structure": {"cell": {"a": 10.056, "b": 5.879, "c": 6.018, "beta": 124.6}, "sites": [["Pb", "4i", 0.244, 0, 0.7166], ["Gd", "2a", 0, 0, 0], ["Sb", "2d", 0, 0.5, 0.5], ["O", "4i", 0.2699, 0, 0.194], ["O", "8j", 0.052, 0.2613, 0.3229]], "relaxed_in": "r²SCAN", "starting_structure": "a calculated one, made by putting other elements into a structure from the Materials Project or the Crystallography Open Database and relaxing it with the learned potential PET-OMat"}, "ground_state": {"method": "r²SCAN", "program": "dft", "energy_above_hull_meV_per_atom": 40, "magnetic_order": "ferromagnetic", "kind_of_order_is_decided_in_this_method": false}, "notes_on_the_results": {"notes": ["At Sb the calculation gives a contact hyperfine field of +2.4 T, counted as positive along the crystal's net spin moment.", "By Löwdin's projections, Sb's valence shell holds 0.99 s and 1.80 p electrons, of which the p orbital along the axis of Vzz holds 0.60 electrons, and the two across it 0.60 each on average. These counts move charge from anions to cations, so they compare only between sites with like neighbours, and to about 0.03 electron. In our tests an imbalance of under 0.2 electron followed the gradient poorly. In a few test crystals an s electron was worth about −19 mm/s of shift, and a p electron +1.", "The remaining notes are on the crystal's structure and ground state.", "Another structure of this formula, one built by analogy with a form of Pb₂TmSbO₆, in space group C2/c, lies 12 meV per atom below the crystal.", "The magnetic order is undecided, since the lowest states are too close to rank with confidence."]}, "run_times": {"this_property": ["r²SCAN single point with electric field gradients (10 atoms, 288 k-points, spin-polarised): 36 s on 16 vCPUs (Intel Xeon).", "r²SCAN single point (10 atoms, 288 k-points, spin-polarised): 40 s on 16 vCPUs (Intel Xeon).", "Together these used 20 vCPU-minutes."]}}